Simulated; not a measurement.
{"formula": "Cs3U2S7", "space_group": "C2/m", "property": "relaxed structure and formation energy", "method": {"name": "r²SCAN+rVV10", "program": "dft", "known_error": "On compounds of Pa to Cm in our tests, with or without rVV10, it missed over 50 measured formation enthalpies by 0.07 to 0.08 eV per atom and 147 volumes by 2.2% on average. Its competing phases and elements may have used any of our builds. Put on one zero, their energies agreed within 0.13 meV per atom in nine of ten, but about one magnetic run in fifty ended in another state."}, "notes": ["A learned potential took the relaxation's first steps, and DFT finished it. No distortion of lower symmetry was looked for, except any that an order of spins or orbitals brings, so the crystal may be unstable against one.", "In our tests the cohesive energies of Th to Cm missed by up to 1 eV per atom.", "A label such as Cs1 counts that element's sites, in the structure's order.", "The formation energy is relative to bcc Cs, α-U and orthorhombic S₈.", "A partly filled 5f shell has several states in r²SCAN, and a calculation can end in one that is up to 0.1 eV per atom above the lowest, with another gap and another ranking of the magnetic orders. An order of the 5f electrons can distort a crystal far more here than it really does: in our tests it strained a cubic one by 3.5%.", "The moments on uranium are the spins alone, without the orbital moment, which opposes the spin and is usually as large or larger. The real moments on uranium, and their order, may be quite different, or they may vanish.", "Uranium has no stable isotope, so this crystal is radioactive.", "r²SCAN+rVV10 can choose the wrong magnetic order, or give one to a crystal that really has none."], "caution": "Some of these results are doubtful; see the notes after them.", "structure": {"cell": {"a": 10.478, "b": 10.384, "c": 13.393, "beta": 101.26}, "sites": [["Cs", "4g", 0, 0.2499, 0], ["Cs", "8j", 0.0967, 0.2484, 0.3871], ["U", "4i", 0.2001, 0, 0.7995], ["U", "4i", 0.2997, 0, 0.1984], ["S", "4i", 0.0525, 0, 0.1956], ["S", "4i", 0.1549, 0, 0.6124], ["S", "4i", 0.2504, 0, 0.0021], ["S", "4i", 0.3472, 0, 0.3835], ["S", "4i", 0.455, 0, 0.8053], ["S", "8j", 0.2012, 0.2533, 0.8044]], "relaxed_in": "r²SCAN+rVV10", "before_relaxation": {"source": "a calculated one from the Alexandria database", "space_group": "Cmmm", "cell": {"a": 5.262, "b": 28.092, "c": 5.233}, "sites": [["Cs", "2a", 0, 0, 0], ["Cs", "4i", 0, 0.1846, 0], ["U", "4j", 0, 0.4061, 0.5], ["S", "2c", 0.5, 0, 0.5], ["S", "4i", 0, 0.4071, 0], ["S", "4j", 0, 0.0928, 0.5], ["S", "4j", 0, 0.3187, 0.5]]}}, "values": {"formation_energy_eV_per_atom": -1.571, "cohesive_energy_eV_per_atom": 4.56, "band_gap_eV": 0.72, "gap_is_direct": true, "least_direct_gap_eV": 0.72, "density_g_per_cm3": 5.11, "volume_Å3_per_atom": 29.77, "magnetic_order": "ferromagnetic", "kind_of_order_is_decided_in_this_method": false, "net_moment_μB_per_formula_unit": 1.0, "dimensions_of_bonding": 3, "is_polar": false, "nearest_neighbours_Å": {"U–S": 2.43, "Cs–S": 3.6}, "neighbours": {"Cs1": "12 S (4 at 3.65, 4 at 3.67 and 4 at 3.69 Å) [CsS₁₂ cuboctahedron]", "Cs2": "10 S at 3.60 to 3.99 Å and 2 Cs at 3.95 and 3.96 Å", "U1": "6 S (1 at 2.46, 2 at 2.63 and 3 at 2.66 Å) [US₆ octahedron]", "U2": "6 S (1 at 2.43, 2 at 2.56 and 3 at 2.58 Å) [US₆ octahedron]", "S1, S3, S5 and S6": "2 U at 2.56 to 2.66 Å (177 to 180° apart) and 4 Cs at 3.60 to 3.69 Å", "S2 and S4": "1 U at 2.43 to 2.46 Å and 6 Cs at 3.69 to 3.99 Å"}}, "notes_on_the_results": {"notes": ["Another state ties with parallel spins, which are shown by convention.", "The crystal's structure is within 0.1 Å of space group Cmmm.", "The crystal's relaxation began in space group Cmmm with 12 atoms in the primitive cell, and didn't keep that symmetry.", "Through its 6 S, each U shares corners with 5 U (U–S–U 177 to 180°). That count leaves out Cs.", "No energy above the hull was calculated in this method.", "The magnetic order is undecided, since the lowest states are too close to rank with confidence. The spins lie 7.4 Å or more apart and hardly couple, so they would be paramagnetic at all but the lowest temperatures.", "The band gap is direct, at the zone-boundary point k = (0, 0, 0.5). Both edges of the gap belong to the majority spin. The conduction bands are as low at Γ, to within 0.01 eV. r²SCAN puts the filled 5f levels of uranium too high and the empty ones too low, so the real gap may be much wider than r²SCAN's. Here k is in the reciprocal axes of the conventional cell.", "The f electrons can settle in several states here, and a plain start needn't reach the lowest. So after a first relaxation and search of the magnetic orders, the DFT code searched for it, on coarse settings and with no symmetry imposed. The r²SCAN+rVV10 structure and order were then found again, starting from that search's orbitals. A lower state may still exist, as in a larger cell. Each search of the orbitals was also tried with a negligible U, of 10⁻⁶ eV, which can change where it ends. The crystal isn't compared with competing phases, since their orbitals weren't searched in that way. The ground state wasn't run with spin–orbit coupling, since such a run can't be started from chosen orbitals here."]}, "run_times": {"relaxation_and_ground_state": ["The learned potential PET-OMat, first guess at the structure, which DFT may not use (12 atoms): 6 s on 4 vCPUs (Intel Xeon).", "r²SCAN+rVV10 single point, 2 runs (12 atoms): 16 s (128 k-points, light settings) and 32 s (36 k-points, spin-polarised) on 4 vCPUs (Intel Xeon).", "r²SCAN+rVV10 single point, 15 runs (spin-polarised): from 12 s (12 atoms, 160 k-points, light settings) to 33 s (24 atoms, 64 k-points, light settings) on 16 vCPUs, summing to 5.5 min.", "r²SCAN+rVV10 relaxation, 2 runs (spin-polarised): 3.7 min (12 atoms, 100 k-points, 8 steps) and 9.7 min (24 atoms, 30 k-points, 6 steps) on 16 vCPUs (Intel Xeon).", "r²SCAN+rVV10 single point, 10 runs (spin-polarised): from 2.1 min (24 atoms, 120 k-points) to 18 min (48 atoms, 32 k-points) on 16 vCPUs (Intel Xeon), summing to 67 min.", "r²SCAN+rVV10 single point (24 atoms, 30 k-points, spin-polarised): 3.4 min on 8 vCPUs (Intel Xeon).", "r²SCAN+rVV10 single point, 13 runs: from 2.4 min (24 atoms, 30 k-points, spin-polarised, light settings) to 13 min (48 atoms, 15 k-points, spin-polarised, light settings) on 4 vCPUs (Intel Xeon), summing to 92 min.", "r²SCAN+rVV10 search for the lowest filling of the orbitals, 2 runs (24 atoms, 4 k-points, spin-polarised, light settings): 1.7 to 2.7 min each on 8 vCPUs (Intel Xeon).", "r²SCAN+rVV10 search for the lowest filling of the orbitals, 4 runs (spin-polarised, light settings): from 3.4 min (24 atoms, 4 k-points) to 8.9 min (48 atoms, 2 k-points) on 4 vCPUs (Intel Xeon), summing to 25 min.", "r²SCAN+rVV10 single point with band energies, 2 runs (24 atoms, 64 k-points, spin-polarised): 4.9 min (bands at 25 k-points) and 5.8 min (bands at 77 k-points) on 16 vCPUs (Intel Xeon).", "Together these used 35 vCPU-hours."]}}